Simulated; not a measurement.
{"formula": "C18H16CuNa2O16", "space_group": "P-1", "property": "band gap and magnetic moments under pressure", "method": {"name": "r²SCAN+rVV10, from cells of slightly less and more volume with the shape and atoms relaxed, at 0 K", "program": "dft", "known_error": "In our tests of r²SCAN on nine mostly stiff crystals without moments, the gap's dE/d ln V was on average 1.0 eV from the measured one and its dE/dP 7 meV per GPa, though a soft crystal's error per GPa can be many times that, and those tests say nothing of a magnet's slopes."}, "notes": ["The remaining notes are on the crystal's structure and ground state.", "r²SCAN binds monovalent Cu in oxides too weakly against divalent Cu and the metal, by about 0.1 eV for each Cu atom in our test against measurement. So it makes Cu₂O unstable against CuO and Cu, though the real one is stable.", "Without a U, the gap in r²SCAN+rVV10 of a compound with moments on an open d shell can be several times too narrow.", "r²SCAN+rVV10 can choose the wrong magnetic order, or give one to a crystal that really has none."], "caution": "Some of these results are doubtful; see the notes after them.", "structure": {"cell": {"a": 6.736, "b": 6.783, "c": 11.875, "alpha": 105.26, "beta": 93.48, "gamma": 108.53}, "sites": [["Na", "2i", 0.3847, 0.3503, 0.8762], ["Cu", "1a", 0, 0, 0], ["H", "2i", 0.0145, 0.394, 0.7714], ["H", "2i", -0.0029, 0.7019, 0.5841], ["H", "2i", 0.0605, 0.8408, 0.2112], ["H", "2i", 0.1693, 0.4705, 0.0934], ["H", "2i", 0.129, 0.2137, 0.6352], ["H", "2i", 0.1905, 0.6834, 0.413], ["H", "2i", 0.2176, 0.6585, 0.0358], ["H", "2i", 0.2326, 0.1533, 0.3555], ["C", "2i", 0.1462, 0.8011, 0.81], ["C", "2i", 0.1655, 0.732, 0.5976], ["C", "2i", 0.2726, 0.7219, 0.5015], ["C", "2i", 0.2733, 0.7835, 0.711], ["C", "2i", 0.3923, 0.1437, 0.1528], ["C", "2i", 0.4003, 0.2493, 0.5869], ["C", "2i", 0.4012, 0.1838, 0.3683], ["C", "2i", 0.4897, 0.7626, 0.5181], ["C", "2i", 0.4925, 0.8267, 0.7286], ["O", "2i", -0.0076, 0.639, 0.8106], ["O", "2i", 0.046, 0.2579, 0.7575], ["O", "2i", 0.1951, 0.9882, 0.8848], ["O", "2i", 0.2034, -0.0029, 0.1232], ["O", "2i", 0.195, 0.2089, 0.5609], ["O", "2i", 0.253, 0.5325, 0.0388], ["O", "2i", 0.4776, 0.2624, 0.0942], ["O", "2i", 0.492, 0.2909, 0.6869]], "relaxed_in": "r²SCAN+rVV10", "starting_structure": "a measured one from the Crystallography Open Database"}, "values": {"gap_slope_with_pressure_meV_per_GPa": 2.2, "gap_slope_with_log_volume_eV": -0.05, "least_direct_gap_slope_with_log_volume_eV": null, "log_moment_slope_with_log_volume": null, "hydrostatic_bulk_modulus_GPa": 23.9}, "ground_state": {"method": "r²SCAN+rVV10", "program": "dft", "energy_above_hull_meV_per_atom": 125, "band_gap_eV": 1.76, "magnetic_order": "ferromagnetic", "kind_of_order_is_decided_in_this_method": false}, "notes_on_the_results": {"notes": ["With 2% less and more volume (steps of 0.02 in ln V), and the shape and atoms relaxed, in the same magnetic order, the pressure changes by +0.54 and −0.42 GPa, which is a bulk modulus of 23.9 GPa. Each 1% of volume changes a by 0.35%, b by 0.67% and c by 0.09%, and the angles too.", "The r²SCAN+rVV10 gap changes by +2 meV when squeezed and by 0 meV when stretched, so dE/d ln V is −0.05 eV and dE/dP is 2.2 meV per GPa. The two sides differ, so that slope is rough.", "The least direct gap changes by +7 meV when squeezed and by +2 meV when stretched. Those make no single slope. The squeezed side alone gives a dE/d ln V of −0.33 eV and the stretched side 0.08, and neither counts as a result.", "The moments are too weak for a slope, at 0.022 μB per atom. From the squeezed cell to the stretched one, the integral of the spin density's size is 0.022, 0.022 and 0.022 μB per atom.", "A slope of under 1 eV in the volume is within the method's error, so even its sign is unsure.", "The remaining notes are on the crystal's structure and ground state.", "Its volume ends 5% smaller than in the measured structure from which it began.", "The magnetic order is undecided, since the lowest states are too close to rank with confidence."]}, "run_times": {"this_property": ["r²SCAN+rVV10 relaxation in a fixed cell, 11 runs (53 atoms, 90 k-points, spin-polarised): from 84 s (5 steps) to 3.3 min (9 steps) on 16 vCPUs (AMD EPYC), summing to 28 min.", "r²SCAN+rVV10 single point with band energies, 3 runs (53 atoms, 90 k-points, spin-polarised): from 52 s (bands at 43 k-points) to 63 s (bands at 64 k-points) on 16 vCPUs (AMD EPYC), summing to 2.9 min.", "Together these used 8.1 vCPU-hours."]}}